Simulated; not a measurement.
{"material": "Hg₀.₂₅Zn₀.₇₅S₀.₆₈₇₅Se₀.₁₈₇₅Te₀.₁₂₅/Ge on Ge(110)", "family": "junctions between semiconductors of different families", "design": {"substrate": "Ge", "face": "110", "first": "Hg0.25Zn0.75S0.6875Se0.1875Te0.125", "second": "Ge"}, "junction": "Hg₀.₂₅Zn₀.₇₅S₀.₆₈₇₅Se₀.₁₈₇₅Te₀.₁₂₅/Ge on Ge(110)", "substrate": "Ge", "face": "110", "method": "VASP. Each layer is strained to the substrate's lattice and relaxed in r²SCAN+rVV10. Its band edges are HSE06's, plus the shift that spin–orbit coupling gives the valence edge in r²SCAN. A superlattice of the two, relaxed in r²SCAN, lines them up. An alloy's conduction edge is the centre of its lowest unfolded valley. Its valence edge comes from the centre of its cell's three top levels, split again by the standard three-band formula, with its parents' calculated splitting under this strain and the cell's own strength of spin–orbit coupling.", "check_against_measurements": {"summary": "Against 14 measured junctions between families, the barrier for holes missed by 0.38 eV on average and by up to 0.75. Ten have germanium or its tin alloy as one side, six of them from one laboratory, and all ten steps came out too large in size. Only two join a III–V to a II–VI, and both came out about 0.2 eV too small. The other two, with silicon and copper chloride, came out 0.6 eV too small, and silicon-rich layers were left out of these rules after that was seen. Ten were measured on (001), where the offset depends on the interface's make-up, and all were calculated on (110). Barriers for electrons missed by 0.34 on average, their changes were no better than predicting none, and the gaps weren't scored.", "properties": {"barrier for holes": {"bar": "missed, with values 0.38 eV off on average against a bar of 0.34, though its error in a change is 0.17 where predicting no change has 0.49", "least_change_taken_as_resolved": "0.65 eV"}}, "failed": {"barrier for electrons": "an error in a change of 0.34 eV, against a bar of 0.17 and 0.33 for predicting no change"}}, "limits": "The atoms are at rest and the interfaces abrupt. Each layer is taken as coherent and uniform, whether or not it could be grown so. This method's gaps are mostly too small, by up to about 0.3 eV in cubic III–V compounds, 0.5 in cubic II–VI ones and 0.9 in ZnO, so it can close a narrow gap that is really open. Real interfaces between families mix and dope each other, which is left out. Against the centre of the top levels in cells of 256 atoms, in r²SCAN without spin–orbit coupling, an alloy's valence edge was mostly within 0.04 eV, but up to 0.12 too low in alloys of very unlike anions, whose highest, partly localised level lay up to 0.18 above it. The small cell also mixes the valleys, so the conduction edge can lie 0.3 eV above the cell's lowest level, and is then uncertain by about 0.1.", "definition": "A barrier is the step in energy that a carrier meets in passing from the first layer into the second, as the mean of the superlattice's two interfaces. For electrons it is the second layer's conduction edge less the first's, and for holes the first layer's valence edge less the second's.", "barriers_eV": {"HSE06": {"electrons": 0.24, "holes": -1.234}, "HSE06 with spin–orbit coupling": {"electrons": 0.24, "holes": -1.228}}, "alignment_as_calculated": "of type II, with electrons in the first layer and holes in the second, whose edges lie 0.48 eV apart (within the method's error of touching), though its smaller barrier is near enough to zero for the method's error to change the type", "first_layer": {"material": "Hg0.25Zn0.75S0.6875Se0.1875Te0.125", "cell": "one special quasirandom structure of 32 atoms", "unstrained_a_by_Vegards_law_A": 5.643, "mean_strain_in_plane_percent": 0.12, "strain_along_growth_axis_percent": -0.11, "mean_tensile_stress_in_plane_GPa": 0.4, "mean_bond_lengths_A": {"Hg–S": 2.555, "Hg–Se": 2.639, "Hg–Te": 2.725, "Zn–S": 2.357, "Zn–Se": 2.457, "Zn–Te": 2.585}, "band_gap_eV": {"HSE06": 1.805, "HSE06 with spin–orbit coupling": 1.704}, "HSE06_valleys_above_conduction_edge_eV": {"Γ": [0.0], "L": [1.46, 1.42, 1.38, 1.43], "X": [1.86, 1.92, 1.87], "Δ": [1.96, 2.02, 1.94]}, "splitting_of_top_two_valence_bands_from_its_parents_under_this_strain_eV": 0.007, "small_cells_own_highest_level_above_the_valence_edge_eV": 0.095, "structure_before_relaxing": {"cell_A": [[7.99, 0.0, 0.0], [0.0, 11.3, 0.0], [0.0, 0.0, 7.974]], "symbols": ["Hg", "S", "Zn", "S", "Zn", "S", "Zn", "S", "Hg", "S", "Zn", "S", "Zn", "Te", "Hg", "S", "Zn", "S", "Zn", "Se", "Zn", "S", "Zn", "Se", "Hg", "S", "Zn", "Se", "Zn", "S", "Zn", "Te"], "positions_A": [[0.0, 0.0, 0.997], [0.0, 1.412, 2.99], [1.998, 2.825, 2.99], [1.998, 4.238, 0.997], [0.0, 0.0, 4.984], [0.0, 1.412, 6.978], [1.998, 2.825, 6.978], [1.998, 4.238, 4.984], [0.0, 5.65, 0.997], [0.0, 7.062, 2.99], [1.998, 8.475, 2.99], [1.998, 9.888, 0.997], [0.0, 5.65, 4.984], [0.0, 7.062, 6.978], [1.998, 8.475, 6.978], [1.998, 9.888, 4.984], [3.995, 0.0, 0.997], [3.995, 1.412, 2.99], [5.993, 2.825, 2.99], [5.993, 4.238, 0.997], [3.995, 0.0, 4.984], [3.995, 1.412, 6.978], [5.993, 2.825, 6.978], [5.993, 4.238, 4.984], [3.995, 5.65, 0.997], [3.995, 7.062, 2.99], [5.993, 8.475, 2.99], [5.993, 9.888, 0.997], [3.995, 5.65, 4.984], [3.995, 7.062, 6.978], [5.993, 8.475, 6.978], [5.993, 9.888, 4.984]]}, "structure_after_relaxing": {"cell_A": [[7.99, 0.0, 0.0], [0.0, 11.3, 0.0], [0.0, 0.0, 7.971]], "symbols": ["Hg", "S", "Zn", "S", "Zn", "S", "Zn", "S", "Hg", "S", "Zn", "S", "Zn", "Te", "Hg", "S", "Zn", "S", "Zn", "Se", "Zn", "S", "Zn", "Se", "Hg", "S", "Zn", "Se", "Zn", "S", "Zn", "Te"], "positions_A": [[-0.02, 0.052, 0.984], [0.044, 1.551, 3.089], [2.042, 2.798, 3.03], [2.075, 3.939, 1.007], [0.148, 0.173, 4.952], [0.056, 1.527, 6.845], [2.028, 2.826, 6.921], [2.049, 4.201, 4.945], [0.098, 5.493, 1.187], [0.07, 7.153, 3.12], [2.027, 8.538, 3.047], [2.132, 9.961, 1.173], [0.087, 5.504, 4.817], [-0.072, 7.017, 6.908], [2.058, 8.721, 6.945], [2.02, 10.103, 4.821], [3.936, 0.13, 1.039], [3.965, 1.445, 2.995], [5.965, 2.66, 3.047], [5.976, 3.933, 0.995], [3.881, 0.175, 4.948], [3.948, 1.409, 6.967], [5.97, 2.676, 6.872], [5.962, 4.207, 4.931], [3.975, 5.661, 1.019], [3.942, 7.121, 3.114], [5.984, 8.311, 3.0], [5.823, 9.818, 1.046], [3.935, 5.639, 4.945], [3.999, 7.009, 6.843], [5.781, 8.449, 7.018], [5.998, 9.997, 4.972]]}}, "second_layer": {"material": "Ge", "cell": "four atoms", "unstrained_a_by_Vegards_law_A": 5.65, "mean_strain_in_plane_percent": 0.0, "strain_along_growth_axis_percent": -0.0, "mean_tensile_stress_in_plane_GPa": -0.1, "mean_bond_lengths_A": {"Ge–Ge": 2.447}, "band_gap_eV": {"HSE06": 0.812, "HSE06 with spin–orbit coupling": 0.716}, "HSE06_valleys_above_conduction_edge_eV": {"L": [-0.0, -0.0, 0.0, 0.0], "Γ": [0.09], "Δ": [0.24, 0.24, 0.24], "X": [0.44, 0.44, 0.44]}, "r2SCAN_splitting_of_top_two_valence_bands_eV": 0.0, "structure_before_relaxing": {"cell_A": [[3.995, 0.0, 0.0], [0.0, 5.65, 0.0], [0.0, 0.0, 3.995]], "symbols": ["Ge", "Ge", "Ge", "Ge"], "positions_A": [[0.0, 0.0, 0.999], [0.0, 1.412, 2.996], [1.998, 2.825, 2.996], [1.998, 4.238, 0.999]]}, "structure_after_relaxing": {"cell_A": [[3.995, 0.0, 0.0], [0.0, 5.65, 0.0], [0.0, 0.0, 3.995]], "symbols": ["Ge", "Ge", "Ge", "Ge"], "positions_A": [[0.0, 0.0, 0.999], [0.0, 1.412, 2.996], [1.998, 2.825, 2.996], [1.998, 4.238, 0.999]]}}, "superlattice_before_relaxing": {"cell_A": [[7.99, 0.0, 0.0], [0.0, 11.3, 0.0], [0.0, 0.0, 31.923]], "symbols": ["Hg", "S", "Zn", "S", "Zn", "S", "Zn", "S", "Hg", "S", "Zn", "S", "Zn", "Te", "Hg", "S", "Zn", "S", "Zn", "Se", "Zn", "S", "Zn", "Se", "Hg", "S", "Zn", "Se", "Zn", "S", "Zn", "Te", "Hg", "S", "Zn", "S", "Zn", "S", "Zn", "S", "Hg", "S", "Zn", "S", "Zn", "Te", "Hg", "S", "Zn", "S", "Zn", "Se", "Zn", "S", "Zn", "Se", "Hg", "S", "Zn", "Se", "Zn", "S", "Zn", "Te", "Ge", "Ge", "Ge", "Ge", "Ge", "Ge", "Ge", "Ge", "Ge", "Ge", "Ge", "Ge", "Ge", "Ge", "Ge", "Ge", "Ge", "Ge", "Ge", "Ge", "Ge", "Ge", "Ge", "Ge", "Ge", "Ge", "Ge", "Ge", "Ge", "Ge", "Ge", "Ge", "Ge", "Ge", "Ge", "Ge", "Ge", "Ge", "Ge", "Ge", "Ge", "Ge", "Ge", "Ge", "Ge", "Ge", "Ge", "Ge", "Ge", "Ge", "Ge", "Ge", "Ge", "Ge", "Ge", "Ge", "Ge", "Ge", "Ge", "Ge", "Ge", "Ge", "Ge", "Ge"], "positions_A": [[7.97, 0.052, 0.984], [0.044, 1.551, 3.089], [2.042, 2.798, 3.03], [2.075, 3.939, 1.007], [0.148, 0.173, 4.952], [0.056, 1.527, 6.845], [2.028, 2.826, 6.921], [2.049, 4.201, 4.945], [0.098, 5.493, 1.187], [0.07, 7.153, 3.12], [2.027, 8.538, 3.047], [2.132, 9.961, 1.173], [0.087, 5.504, 4.817], [7.919, 7.017, 6.908], [2.058, 8.721, 6.945], [2.02, 10.103, 4.821], [3.936, 0.13, 1.039], [3.965, 1.445, 2.995], [5.965, 2.66, 3.047], [5.976, 3.933, 0.995], [3.881, 0.175, 4.948], [3.948, 1.409, 6.967], [5.97, 2.676, 6.872], [5.962, 4.207, 4.931], [3.975, 5.661, 1.019], [3.942, 7.121, 3.114], [5.984, 8.311, 3.0], [5.823, 9.818, 1.046], [3.935, 5.639, 4.945], [3.999, 7.009, 6.843], [5.781, 8.449, 7.018], [5.998, 9.997, 4.972], [7.97, 0.052, 8.955], [0.044, 1.551, 11.061], [2.042, 2.798, 11.002], [2.075, 3.939, 8.978], [0.148, 0.173, 12.923], [0.056, 1.527, 14.816], [2.028, 2.826, 14.892], [2.049, 4.201, 12.916], [0.098, 5.493, 9.158], [0.07, 7.153, 11.091], [2.027, 8.538, 11.018], [2.132, 9.961, 9.144], [0.087, 5.504, 12.789], [7.919, 7.017, 14.88], [2.058, 8.721, 14.916], [2.02, 10.103, 12.792], [3.936, 0.13, 9.01], [3.965, 1.445, 10.966], [5.965, 2.66, 11.018], [5.976, 3.933, 8.966], [3.881, 0.175, 12.92], [3.948, 1.409, 14.938], [5.97, 2.676, 14.844], [5.962, 4.207, 12.902], [3.975, 5.661, 8.99], [3.942, 7.121, 11.085], [5.984, 8.311, 10.972], [5.823, 9.818, 9.017], [3.935, 5.639, 12.916], [3.999, 7.009, 14.815], [5.781, 8.449, 14.989], [5.998, 9.997, 12.944], [7.99, 0.0, 16.942], [7.99, 1.412, 18.939], [1.998, 2.825, 18.939], [1.998, 4.238, 16.942], [7.99, 0.0, 20.937], [7.99, 1.412, 22.934], [1.998, 2.825, 22.934], [1.998, 4.238, 20.937], [7.99, 0.0, 24.932], [7.99, 1.412, 26.929], [1.998, 2.825, 26.929], [1.998, 4.238, 24.932], [7.99, 0.0, 28.927], [7.99, 1.412, 30.925], [1.998, 2.825, 30.925], [1.998, 4.238, 28.927], [7.99, 5.65, 16.942], [7.99, 7.062, 18.939], [1.998, 8.475, 18.939], [1.998, 9.888, 16.942], [7.99, 5.65, 20.937], [7.99, 7.062, 22.934], [1.998, 8.475, 22.934], [1.998, 9.888, 20.937], [7.99, 5.65, 24.932], [7.99, 7.062, 26.929], [1.998, 8.475, 26.929], [1.998, 9.888, 24.932], [7.99, 5.65, 28.927], [7.99, 7.062, 30.925], [1.998, 8.475, 30.925], [1.998, 9.888, 28.927], [3.995, 0.0, 16.942], [3.995, 1.412, 18.939], [5.993, 2.825, 18.939], [5.993, 4.238, 16.942], [3.995, 0.0, 20.937], [3.995, 1.412, 22.934], [5.993, 2.825, 22.934], [5.993, 4.238, 20.937], [3.995, 0.0, 24.932], [3.995, 1.412, 26.929], [5.993, 2.825, 26.929], [5.993, 4.238, 24.932], [3.995, 0.0, 28.927], [3.995, 1.412, 30.925], [5.993, 2.825, 30.925], [5.993, 4.238, 28.927], [3.995, 5.65, 16.942], [3.995, 7.062, 18.939], [5.993, 8.475, 18.939], [5.993, 9.888, 16.942], [3.995, 5.65, 20.937], [3.995, 7.062, 22.934], [5.993, 8.475, 22.934], [5.993, 9.888, 20.937], [3.995, 5.65, 24.932], [3.995, 7.062, 26.929], [5.993, 8.475, 26.929], [5.993, 9.888, 24.932], [3.995, 5.65, 28.927], [3.995, 7.062, 30.925], [5.993, 8.475, 30.925], [5.993, 9.888, 28.927]]}, "superlattice_after_relaxing": {"cell_A": [[7.99, 0.0, 0.0], [0.0, 11.3, 0.0], [0.0, 0.0, 31.923]], "symbols": ["Hg", "S", "Zn", "S", "Zn", "S", "Zn", "S", "Hg", "S", "Zn", "S", "Zn", "Te", "Hg", "S", "Zn", "S", "Zn", "Se", "Zn", "S", "Zn", "Se", "Hg", "S", "Zn", "Se", "Zn", "S", "Zn", "Te", "Hg", "S", "Zn", "S", "Zn", "S", "Zn", "S", "Hg", "S", "Zn", "S", "Zn", "Te", "Hg", "S", "Zn", "S", "Zn", "Se", "Zn", "S", "Zn", "Se", "Hg", "S", "Zn", "Se", "Zn", "S", "Zn", "Te", "Ge", "Ge", "Ge", "Ge", "Ge", "Ge", "Ge", "Ge", "Ge", "Ge", "Ge", "Ge", "Ge", "Ge", "Ge", "Ge", "Ge", "Ge", "Ge", "Ge", "Ge", "Ge", "Ge", "Ge", "Ge", "Ge", "Ge", "Ge", "Ge", "Ge", "Ge", "Ge", "Ge", "Ge", "Ge", "Ge", "Ge", "Ge", "Ge", "Ge", "Ge", "Ge", "Ge", "Ge", "Ge", "Ge", "Ge", "Ge", "Ge", "Ge", "Ge", "Ge", "Ge", "Ge", "Ge", "Ge", "Ge", "Ge", "Ge", "Ge", "Ge", "Ge", "Ge", "Ge"], "positions_A": [[8.03, 0.071, 0.863], [0.04, 1.343, 3.153], [2.015, 2.598, 3.045], [2.003, 3.924, 1.09], [0.134, -0.039, 4.994], [0.043, 1.305, 6.894], [2.013, 2.61, 6.937], [2.039, 3.976, 4.976], [0.082, 5.706, 0.821], [0.059, 6.901, 3.152], [2.006, 8.26, 3.07], [2.087, 9.641, 1.093], [0.076, 5.262, 4.821], [7.886, 6.809, 6.899], [2.027, 8.509, 6.898], [2.006, 9.904, 4.78], [3.917, -0.115, 1.068], [3.938, 1.239, 3.016], [5.964, 2.431, 3.05], [5.996, 3.961, 1.127], [3.856, -0.011, 4.984], [3.936, 1.204, 6.997], [5.966, 2.47, 6.887], [5.944, 3.979, 4.944], [3.933, 5.746, 0.878], [3.923, 6.893, 3.223], [5.976, 8.016, 3.051], [5.904, 9.637, 1.132], [3.918, 5.41, 5.017], [3.974, 6.795, 6.899], [5.75, 8.246, 6.992], [5.972, 9.802, 4.949], [7.96, -0.159, 9.011], [0.035, 1.347, 11.12], [2.029, 2.594, 10.97], [2.05, 3.755, 8.976], [0.141, -0.047, 12.971], [0.042, 1.361, 14.91], [2.001, 2.81, 14.925], [2.035, 4.018, 12.857], [0.08, 5.321, 9.169], [0.053, 6.978, 11.112], [2.017, 8.351, 11.008], [2.116, 9.741, 9.116], [0.079, 5.309, 12.778], [7.95, 6.891, 14.851], [2.117, 8.683, 15.061], [2.008, 9.899, 12.77], [3.917, -0.088, 9.021], [3.954, 1.248, 10.967], [5.958, 2.451, 11.015], [5.969, 3.735, 8.976], [3.854, -0.021, 12.916], [3.97, 1.373, 14.901], [6.009, 2.729, 14.973], [5.968, 4.023, 12.869], [3.971, 5.464, 9.052], [3.932, 6.935, 11.146], [5.967, 8.134, 10.965], [5.806, 9.61, 9.003], [3.936, 5.429, 12.954], [4.027, 6.805, 14.901], [5.793, 8.341, 15.07], [5.973, 9.806, 12.941], [7.946, 0.133, 16.935], [7.979, 1.622, 18.903], [2.014, 3.006, 18.942], [2.023, 4.256, 16.857], [8.005, 0.175, 20.888], [8.005, 1.607, 22.88], [2.012, 3.021, 22.934], [2.003, 4.433, 20.93], [7.999, 0.199, 24.881], [7.996, 1.618, 26.865], [2.004, 3.023, 26.959], [2.01, 4.427, 24.944], [7.999, 0.204, 28.839], [8.001, 1.587, 30.821], [2.062, 2.887, 30.938], [2.016, 4.425, 28.989], [8.0, 5.6, 17.1], [7.987, 7.259, 18.908], [2.011, 8.664, 18.951], [2.034, 10.166, 17.03], [8.009, 5.869, 20.927], [8.007, 7.264, 22.928], [2.01, 8.673, 22.968], [2.006, 10.055, 20.959], [8.002, 5.834, 24.899], [7.998, 7.233, 26.893], [2.002, 8.654, 26.956], [2.008, 10.09, 24.962], [8.003, 5.834, 28.891], [8.007, 7.279, 30.838], [2.022, 8.652, 30.895], [2.015, 10.126, 28.93], [4.056, 0.198, 16.976], [4.025, 1.637, 18.958], [5.997, 3.043, 18.994], [5.998, 4.224, 16.879], [4.007, 0.159, 20.914], [4.005, 1.599, 22.905], [6.003, 3.017, 22.94], [6.01, 4.46, 20.966], [4.007, 0.202, 24.922], [4.008, 1.625, 26.913], [6.004, 3.034, 26.954], [6.002, 4.429, 24.941], [4.0, 0.234, 28.91], [3.989, 1.381, 31.059], [5.933, 2.86, 30.892], [5.986, 4.431, 28.981], [4.017, 5.671, 16.951], [4.02, 7.26, 18.85], [6.001, 8.706, 18.929], [5.964, 9.965, 16.832], [4.0, 5.853, 20.875], [4.001, 7.258, 22.886], [6.003, 8.662, 22.95], [6.011, 10.062, 20.953], [4.006, 5.84, 24.875], [4.006, 7.255, 26.862], [6.007, 8.661, 26.94], [6.003, 10.083, 24.942], [3.995, 5.841, 28.84], [3.986, 7.232, 30.816], [5.977, 8.612, 30.847], [5.989, 10.121, 28.917]]}, "run_times": ["r²SCAN+rVV10 relaxation of a strained layer in VASP, 2 runs (4 to 32 atoms): 65 to 2,773 s each on 16 vCPUs (AMD EPYC, Intel Xeon).", "r²SCAN and HSE06 levels of a strained layer in VASP, 2 runs (4 to 32 atoms): 246 to 2,102 s each on 16 vCPUs (AMD EPYC, Intel Xeon).", "r²SCAN levels of a strained layer, without and with spin–orbit coupling, in VASP, 2 runs (4 to 32 atoms): 62 to 828 s each on 16 vCPUs (AMD EPYC, Intel Xeon).", "r²SCAN relaxation of the superlattice in VASP (128 atoms): 4,291 s on 60 vCPUs (AMD EPYC)."]}